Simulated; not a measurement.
{"formula": "BiIn3S6", "space_group": "P2_1/m", "property": "electronic permittivity and Born charges", "method": {"name": "HSE06 perturbation theory, with the ions held, on the structure from r²SCAN+rVV10", "program": "dft", "known_error": "In our tests of HSE06 on 19 crystals without moments, the electronic permittivity was typically 2% from the measured one, and at worst 35% too low."}, "notes": ["Those differ slightly, which adds to the error of any difference between the runs, and can by itself fail a check.", "The indices and the reflectance, at normal incidence, hold well below the gap and above the vibrations, and the polarisability is by Clausius and Mossotti's relation. A single permittivity is a mean over directions, and the single index and the reflectance follow from the mean electronic permittivity. The principal indices are listed lowest first, and the birefringence is their spread.", "Tensors have x along a and y in the plane of a and b, and a Born tensor is that of the atom at its site's listed position, with a row for each direction of the field. An element's sites are numbered in the structure's order.", "The structure's stability wasn't tested in HSE06.", "The values leave out spin–orbit coupling.", "The remaining notes are on the crystal's structure and ground state.", "Without spin–orbit coupling, the gap in r²SCAN+rVV10 of a compound of Pb, Bi or Po can be far wider than the real one, as it is in PbTe and Bi₂Te₃.", "With spin–orbit coupling a gap in r²SCAN+rVV10 is usually too narrow, so it needn't be nearer the real one than the gap without."], "caution": "Some of these results are doubtful; see the notes after them.", "structure": {"cell": {"a": 10.711, "b": 3.869, "c": 12.47, "beta": 116.81}, "sites": [["Bi", "2e", 0.1004, 0.25, 0.4104], ["In", "2e", 0.2775, 0.25, 0.7884], ["In", "2e", 0.4703, 0.25, 0.3624], ["In", "2e", 0.8807, 0.25, 0.0341], ["S", "2e", 0.0267, 0.25, 0.763], ["S", "2e", 0.1518, 0.25, 0.1072], ["S", "2e", 0.4869, 0.25, 0.7484], ["S", "2e", 0.6606, 0.25, 0.5795], ["S", "2e", 0.664, 0.25, 0.0651], ["S", "2e", 0.8494, 0.25, 0.4053]], "relaxed_in": "r²SCAN+rVV10", "starting_structure": "a calculated one from the Alexandria database"}, "values": {"electronic_permittivity": 7.98, "refractive_index": 2.82, "principal_refractive_indices": [2.61, 2.87, 2.981], "birefringence": 0.37, "reflectance_below_the_gap": 0.228, "electronic_polarisability_Å3_per_formula_unit": 38.5, "electronic_permittivity_tensor": [[7.9, 0, -0.61], [0, 8.88, 0], [-0.61, 0, 7.15]], "born_charges_e": [{"site": "Bi", "mean": 5.01, "tensor": [[4.49, 0, -0.36], [0, 6.91, 0], [-0.49, 0, 3.63]]}, {"site": "In1", "mean": 3.6, "tensor": [[3.56, 0, -0.08], [0, 3.99, 0], [0.31, 0, 3.24]]}, {"site": "In2", "mean": 3.59, "tensor": [[3.64, 0, -0.59], [0, 4.27, 0], [0.03, 0, 2.85]]}, {"site": "In3", "mean": 3.68, "tensor": [[3.21, 0, -0.72], [0, 3.96, 0], [-1.32, 0, 3.88]]}, {"site": "S1", "mean": -3.11, "tensor": [[-1.35, 0, 0.17], [0, -4.5, 0], [-0.11, 0, -3.49]]}, {"site": "S2", "mean": -2.34, "tensor": [[-2.09, 0, 0.05], [0, -2.51, 0], [0.52, 0, -2.41]]}, {"site": "S3", "mean": -2.28, "tensor": [[-3.01, 0, 0.69], [0, -2.48, 0], [0.27, 0, -1.35]]}, {"site": "S4", "mean": -2.87, "tensor": [[-3.7, 0, 0.19], [0, -3.22, 0], [0.03, 0, -1.7]]}, {"site": "S5", "mean": -2.14, "tensor": [[-2.01, 0, 0.54], [0, -2.52, 0], [0.3, 0, -1.88]]}, {"site": "S6", "mean": -3.14, "tensor": [[-2.74, 0, 0.11], [0, -3.9, 0], [0.47, 0, -2.79]]}]}, "ground_state": {"method": "r²SCAN+rVV10", "program": "dft", "energy_above_hull_meV_per_atom": 25, "magnetic_order": "none"}, "notes_on_the_results": {"notes": ["The field's k-mesh was a little too coarse. So HSE06's response is corrected by two thirds of the change that r²SCAN shows from that mesh to a converged one, since HSE06's electronic permittivity changed by about that share in our tests. Uncorrected, the mean electronic permittivity is 7.77."]}, "run_times": {"this_property": ["HSE06 single point (20 atoms, 15 k-points): 33 s on 16 vCPUs (AMD EPYC).", "HSE06 DFPT permittivity and Born charges with their ground state (20 atoms, 15 k-points): 15 min on 32 vCPUs (AMD EPYC).", "r²SCAN DFPT permittivity and Born charges with their ground state (20 atoms, 15 k-points): 1.7 min on 16 vCPUs (AMD EPYC).", "r²SCAN DFPT permittivity and Born charges with their ground state (20 atoms, 40 k-points, further k-points of its own for the field's response): 84 s on 16 vCPUs (AMD EPYC).", "Together these used 9.2 vCPU-hours."]}}